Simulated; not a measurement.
{"formula": "KCuF3", "space_group": "P4/mbm", "property": "Bader charges", "method": {"name": "r²SCAN+U (U = 3 eV on Cu), with Bader's analysis of the density", "program": "our DFT code", "known_error": "In our tests on over 100 crystals, our DFT code's and VASP's mean charges of an element differed by 0.01 e in the median, and by about 0.3 e at most, in perchlorates, where our DFT code's match a calculation with all the electrons."}, "notes": ["A Bader charge is not an oxidation state: in a salt it's usually smaller, and in an alloy it also counts how the atoms share the space.", "Our own script averages the atoms' charges, and gives any maximum of the density on a bond between two like atoms of a non-metal or metalloid to those atoms.", "The remaining notes are on the crystal's structure and ground state.", "In our tests on five chlorides and bromides, the gap in r²SCAN with a U was up to 1.5 eV too narrow. We have tested no fluoride, whose gap may be several eV too narrow.", "r²SCAN+U can choose the wrong magnetic order, or give one to a crystal that really has none."], "values": {"mean_charges_e": {"K": 0.9, "Cu": 1.43, "F": -0.78}, "mean_basin_volumes_Å3": {"K": 17.8, "Cu": 8.7, "F": 13.4}}, "structure": {"cell": {"a": 5.823, "c": 3.928}, "sites": [["K", "2a", 0, 0, 0], ["Cu", "2c", 0, 0.5, 0.5], ["F", "2d", 0, 0.5, 0], ["F", "4h", 0.2288, 0.7288, 0.5]], "relaxed_in": "r²SCAN+U (U = 3 eV on Cu)", "starting_structure": "a calculated one from the Materials Project"}, "ground_state": {"method": "r²SCAN+U", "program": "our DFT code", "energy_above_hull_meV_per_atom": 0, "magnetic_order": "antiferromagnetic"}, "run_times": {"this_property": ["Our DFT code, r²SCAN+U single point with Bader charges (20 atoms, 150 k-points, spin-polarised): 16 s on 16 vCPUs (AMD EPYC)."]}}